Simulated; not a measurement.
{"formula": "Y4GeSb2Se", "space_group": "P2/m", "property": "plasma frequency and Fermi velocity", "method": {"name": "r²SCAN+rVV10", "program": "The DFT code and BoltzTraP2 26.3.1", "known_error": "In our tests on 28 metals, its plasma frequencies missed the measured ones by 13% in the median and were mostly too high, most of all in the magnets Fe and FeSn, at 1.7 and 2.6 times the measured."}, "notes": ["BoltzTraP2 interpolated the bands from 732 irreducible k-points. The sums over the Fermi surface are at 300 K, without spin–orbit coupling. The plasma frequency is Drude's, unscreened. All electrons are taken to have one mean free path λ, which isn't calculated. Correlations that make electrons heavier are left out."], "structure": {"cell": {"a": 7.334, "b": 4.244, "c": 7.364, "beta": 109.3}, "sites": [["Y", "2m", 0.2453, 0, 0.7618], ["Y", "2n", 0.2398, 0.5, 0.2343], ["Ge", "1a", 0, 0, 0], ["Sb", "1f", 0, 0.5, 0.5], ["Sb", "1g", 0.5, 0, 0.5], ["Se", "1e", 0.5, 0.5, 0]], "relaxed_in": "r²SCAN+rVV10", "starting_structure": "a calculated one from the Alexandria database"}, "values": {"plasma_frequency_eV": 2.01, "rms_fermi_velocity_1e5_m_per_s": 5.67, "resistivity_times_mean_free_path_1e-16_ohm_m2": 72.1, "lowest_plasma_frequency_eV": 1.86, "highest_plasma_frequency_eV": 2.27, "resistivity_times_mean_free_path_along_best_axis_1e-16_ohm_m2": 63.1, "resistivity_times_mean_free_path_along_worst_axis_1e-16_ohm_m2": 79.5}, "ground_state": {"method": "r²SCAN+rVV10", "program": "dft", "energy_above_hull_meV_per_atom": 32, "magnetic_order": "none"}, "notes_on_the_results": {"notes": ["The plasma frequency is 2.27 eV at 2° from [10−1], 1.89 along b and 1.86 at 2° from [101], with a root mean square of 2.01. On their own k-mesh, these sums have 0.13 states per eV and atom at the Fermi level.", "The resistivity times λ is 63.1 × 10⁻¹⁶ Ω m² along [10−1], 75.9 along b and 79.5 along [101], with a harmonic mean of 72.1."]}, "run_times": {"this_property": ["r²SCAN+rVV10 single point with band energies, 5 runs (8 atoms, 224 k-points): from 11 s (bands at 100 k-points) to 18 s (bands at 732 k-points) on 16 vCPUs (AMD EPYC), summing to 70 s.", "BoltzTraP2, band interpolation and Boltzmann transport, 3 runs (8 atoms, 5 bands): from 4 s (100 irreducible k-points) to 5 s (732 irreducible k-points) on 4 vCPUs (AMD EPYC), summing to 13 s.", "Together these used 20 vCPU-minutes."]}}